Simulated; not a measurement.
{"formula": "Mg4Al3", "space_group": "P6/mmm", "property": "relaxed structure and formation energy", "method": {"name": "r²SCAN", "program": "dft", "known_error": "On alloys and other crystals with few anions or none in our tests, it missed measured formation enthalpies by 0.05 eV per atom and volumes by 1.5% on average. Its competing phases and elements may have used any of our builds. Put on one zero, their energies agreed within 0.13 meV per atom in nine of ten, but about one magnetic run in fifty ended in another state."}, "notes": ["A learned potential took the relaxation's first steps, and DFT finished it. No distortion of lower symmetry was looked for, except any that an order of spins or orbitals brings, so the crystal may be unstable against one.", "The hull is built from a list of measured and predicted phases of these elements, in the same method. Most of those were relaxed by a learned potential and then loosely by DFT, which in a few left the potential's cell as it was.", "The states at the Fermi level are averaged over about 0.1 eV.", "A label such as Mg1 counts that element's sites, in the structure's order.", "The formation energy is relative to hcp Mg and fcc Al.", "Our list of phases has no other structure of this formula, so none was compared."], "values": {"formation_energy_eV_per_atom": 0.022, "energy_above_hull_meV_per_atom": 39, "cohesive_energy_eV_per_atom": 2.5, "band_gap_eV": 0.0, "states_at_fermi_level_per_eV_per_atom": 0.43, "unenhanced_sommerfeld_coefficient_mJ_per_K2_per_mol_of_atoms": 1.02, "density_g_per_cm3": 2.13, "volume_Å3_per_atom": 19.89, "magnetic_order": "none", "dimensions_of_bonding": 3, "is_polar": false, "nearest_neighbours_Å": {"Al–Al": 2.68, "Mg–Mg": 2.77}, "neighbours": {"Mg1": "9 Mg (3 at 3.10 and 6 at 3.39 Å) and 6 Al at 3.19 Å", "Mg2": "8 Mg (1 at 2.77, 1 at 2.81 and 6 at 3.39 Å) and 6 Al at 3.03 Å", "Al": "4 Al at 2.68 Å and 8 Mg (4 at 3.03 and 4 at 3.19 Å) [icosahedron]"}, "lowest_mixture_of_other_formulas": [{"formula": "Mg3Al2", "space_group": "P4_132", "share_of_atoms": 0.893, "formation_energy_eV_per_atom": -0.018, "structure_is_from": "OQMD"}, {"formula": "MgAl2", "space_group": "P6_3/mmc", "share_of_atoms": 0.107, "formation_energy_eV_per_atom": -0.012, "structure_is_from": "the Materials Project"}], "energy_above_that_mixture_meV_per_atom": 39}, "measured": ["Measured on Mg4Al3 (phase not stated): density 2.15 g/cm³."], "structure": {"cell": {"a": 5.367, "c": 5.58}, "sites": [["Mg", "2c", "1/3", "2/3", 0], ["Mg", "2e", 0, 0, 0.2481], ["Al", "3g", 0.5, 0, 0.5]], "relaxed_in": "r²SCAN", "before_relaxation": {"source": "a calculated one from the Alexandria database", "space_group": "P6/mmm", "cell": {"a": 5.368, "c": 5.698}, "sites": [["Mg", "2c", "1/3", "2/3", 0], ["Mg", "2e", 0, 0, 0.2452], ["Al", "3g", 0.5, 0, 0.5]]}}, "notes_on_the_results": {"notes": ["The relaxed crystal is itself among the listed phases, one from Alexandria.", "No moments survive from a start with parallel spins."]}, "run_times": {"relaxation_and_ground_state": ["The learned potential PET-MAD, first guess at the structure, which DFT may not use (7 atoms): 11 s on 4 vCPUs (Intel Xeon).", "r²SCAN single point, 3 runs (7 atoms): from 5 s (7×7×7 k-mesh, light settings) to 7 s (7×7×7 k-mesh, spin-polarised, light settings) on 4 vCPUs, summing to 18 s.", "r²SCAN relaxation, 2 runs (7 atoms, 6 steps): 11 s (9×9×9 k-mesh) and 13 s (7×7×7 k-mesh) on 4 vCPUs (Intel Xeon).", "r²SCAN single point with band energies (7 atoms, 448 k-points, bands at 133 k-points): 5 s on 4 vCPUs (Intel Xeon 6975P-C).", "Together these used 3.9 vCPU-minutes."]}}